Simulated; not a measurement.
{"formula": "Pt4GaBi5", "space_group": "C2/m", "property": "optical response and colour of a metal", "method": {"name": "r²SCAN", "program": "dft", "known_error": "In our tests on 21 metals, its reflectance near 633 nm missed the measured one by 4 percentage points in the median, but by 19 to 28 in copper, TiN and AuAl₂, and in an earlier test by 38 in VN."}, "notes": ["The spectrum is that of independent particles, without local fields or spin–orbit coupling. The free electrons' damping isn't calculated, but taken as 0.1 eV. The transitions between bands are smeared by 0.1 eV, and their lifetimes, which would smooth peaks and dips, are left out.", "A reflectance is a flat surface's at normal incidence, and the colour is that of its mirror reflection in daylight. They and ε are means over polarisations. The film is free-standing and has that mean ε, and the sunlight is AM1.5G. The sphere is far smaller than the wavelength, and a value for a range is a mean over photon energy.", "The lowest plasmon is taken as the first energy at which ε₁ rises through zero with an ε₂ under 2, or under 5 if that zero is sharp. The strongest peak of energy loss can lie far higher. Over 8 eV ε₁ often grazes zero, so the plasmon can be many eV wide, and another zero could have counted. Its energy hasn't been tested against measurement."], "structure": {"cell": {"a": 19.209, "b": 4.075, "c": 7.076, "beta": 117.52}, "sites": [["Pt", "4i", 0.1453, 0, 0.2768], ["Pt", "4i", 0.4703, 0, 0.7598], ["Ga", "2a", 0, 0, 0], ["Bi", "2c", 0, 0, 0.5], ["Bi", "4i", 0.3109, 0, 0.4159], ["Bi", "4i", 0.3665, 0, 1.0162]], "relaxed_in": "r²SCAN", "starting_structure": "a calculated one from the Alexandria database"}, "values": {"unscreened_plasma_energy_of_free_electrons_eV": 4.51, "least_unscreened_plasma_energy_over_polarisations_eV": 3.57, "polarisation_of_plasmon_and_onset": "in the direction in which the crystal conducts best", "lowest_plasmon_eV": 11.15, "interband_onset_eV": null, "reflectance_percent": {"450 nm": 56, "550 nm": 60, "633 nm": 61, "650 nm": 62}, "permittivity_at_633_nm": {"ε1": -6.7, "ε2": 23}, "interband_ε2": {"0.5 eV": 73, "0.75 eV": 54, "1 eV": 39, "1.25 eV": 31, "1.5 eV": 31, "2 eV": 22, "3 eV": 13, "5 eV": 8.0}, "plasmonic_quality_−ε1/ε2_at_633_nm": 0.29, "colour_CIELAB": {"L*": 82, "a*": -1, "b*": 3, "C*": 4}, "sunlight_absorbed_by_an_opaque_piece_percent": 37, "daylight_through_a_10_nm_film_percent": 21, "width_of_hyperbolic_range_eV": 0.0, "absorption_of_a_small_sphere_in_water_um2_per_um3": {"400 to 700 nm": 15, "700 to 1350 nm": 4.4}, "mean_interband_ε2_from_800_to_2500_nm": 43}, "ground_state": {"method": "r²SCAN", "program": "dft", "energy_above_hull_meV_per_atom": 119, "magnetic_order": "none"}, "notes_on_the_results": {"notes": ["The free electrons' plasma energy is 4.51 eV (4.9 at 7° from c, 4.9 along b and 3.6 nearly perpendicular to the bc plane). The plasmon is given for light polarised in the direction in which the crystal conducts best. With the transitions between bands, the lowest plasmon lies at 11.15 eV, where that polarisation's ε₁ rises through zero and ε₂, with the free electrons' part, is 1.6.", "For light polarised in the direction in which the crystal conducts best, the ε₂ of the transitions between bands is already over 1 at 0.3 eV, the lowest energy that is looked at, so no onset is given. A clear window, in which it stays under 1 just above the plasmon, is looked for only where the plasmon lies under 5 eV.", "At 633 nm, by axis, ε is −13 + 28i at 5° from c, −5.2 + 22i along b and −2.2 + 20i nearly perpendicular to the bc plane. Depending on the polarisation, the reflectance runs from 56 to 68%, a contrast of 12 points.", "The absorption of a small sphere of it in water has no strong, clear peak between 0.5 and 5 eV, but rises to 68 μm² per μm³ by 5 eV. The sphere's plasmon needs ε₁ near −3.5 and a small ε₂.", "From 1.37 eV to 1.53 eV, ε₁ is negative for one polarisation and positive for another, and that is the widest of several such stretches. But to count as hyperbolic it has to be larger in size than ε₂ in both, and no such range is 0.05 eV wide. Within that stretch it comes nearest at 1.44 eV, where ε is −5.5 + 27i along b and 0.48 + 29i nearly perpendicular to the bc plane."]}, "run_times": {"this_property": ["r²SCAN single point with independent-particle optics (10 atoms, 240 k-points, 120-point k-mesh for the optics, 172 bands, k·p interpolation between the k-points): 97 s on 4 vCPUs (AMD EPYC)."]}}